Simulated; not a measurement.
{"formula": "MgTi2O4", "space_group": "P2_1", "property": "refractive index and optical absorption", "method": {"name": "r²SCAN+U by independent particles, moved to HSE06's gap, without excitons, local fields, phonons or spin–orbit coupling", "program": "dft", "known_error": "We have no test on magnets, and in our tests on 54 other crystals with direct gaps over 1.2 eV, it missed the refractive index measured below the gap by 3% on average."}, "notes": ["In a magnet one shift for all transitions is crude, and those within an ion's own shell, which colour many such crystals, are missing.", "HSE06 can hold up moments and open a false gap in a compound that is really a metal, as many with one d electron or a mixed valence are.", "The onsets share the error of HSE06's gap. In our tests on seven magnetic oxides of Ti or V, HSE06's gap was 0.9 to 2.2 eV wider than the measured one.", "The remaining notes are on the crystal's structure and ground state.", "r²SCAN+U can choose the wrong magnetic order, or give one to a crystal that really has none.", "A U can give moments to a compound with one d electron that really has none, as it does the metal SrVO₃, and VO₂, whose ions really pair.", "With a U, an order of the d orbitals can distort a crystal far more than it really does."], "values": {"refractive_index_at_long_wavelengths": 2.07, "electronic_permittivity": 4.29, "refractive_index_at_589_nm": 2.22, "refractive_index_at_589_nm_by_polarisation": {"along b": 1.94, "at 31° from a": 2.28, "at 31° from c": 2.4}, "birefringence_at_long_wavelengths": 0.275, "birefringence_at_589_nm": 0.457, "abbe_number": null, "onset_of_direct_absorption_at_1_per_μm_eV": 2.32, "onset_above_band_gap_eV": 0.2, "onset_of_direct_absorption_at_10_per_μm_eV": 2.89, "direct_absorption_at_589_nm_per_μm": 0, "efficiency_of_an_ideal_solar_cell_0.5_μm_thick_by_direct_absorption_percent": 14.8}, "structure": {"cell": {"a": 3.002, "b": 9.738, "c": 5.249, "beta": 90.15}, "sites": [["Mg", "2a", 0.0078, 0, 0.1989], ["Ti", "2a", 0.0049, 0.782, 0.8102], ["Ti", "2a", 0.4918, 0.2209, 0.6878], ["O", "2a", 0.0048, 0.1417, 0.9055], ["O", "2a", 0.0138, 0.8488, 0.4681], ["O", "2a", 0.4927, 0.3769, 0.9737], ["O", "2a", 0.4943, 0.6379, 0.656]], "relaxed_in": "r²SCAN+U (U = 1.4 eV on Ti)", "starting_structure": "a calculated one from the Materials Project"}, "ground_state": {"method": "r²SCAN+U", "program": "dft", "energy_above_hull_meV_per_atom": 59, "magnetic_order": "antiferromagnetic"}, "notes_on_the_results": {"notes": ["Every transition is moved up by 0.89 eV, which makes the least direct gap 2.24 eV, as in HSE06. The band gap in HSE06 is 2.12 eV, and without phonons nothing is absorbed between the two.", "The transition across r²SCAN+U's least direct gap is forbidden or nearly so: its Kane energy 2|p|²/m is under 0.01 eV. No transition at that point up to 3.0 eV higher has a mean Kane energy of 1 eV.", "Some polarisation reaches 1 per μm at 2.29 eV, and at 2.81 eV all of them do, a spread of 0.52 eV. The first polarisation lies at 34° from c and the last along b, 90° apart.", "Up to 9 eV, the mean ε₂, smoothed by 0.1 eV, has peaks of 1.3 at 3.0 eV, 1.1 at 3.7 eV, 1.1 at 4.7 eV and 3.3 at 6.3 eV.", "The mean index rises by 0.0164 from 656 to 486 nm, for an Abbe number of 74.2, which doesn't count, since the crystal absorbs at or near those wavelengths.", "Sunlight (AM1.5G) offers 12.1 mA/cm² above the band gap of 2.12 eV, of which a film 500 nm thick on a mirror, with no reflection at its front, absorbs 8.9 by direct transitions. With only the radiative loss of a perfect absorber with that gap, a film's efficiency would be 14.8%.", "The remaining notes are on the crystal's structure and ground state.", "The crystal's relaxation began in space group Pmmn with 28 atoms in the primitive cell, and didn't keep that symmetry.", "The crystal lies 59 meV per atom above another structure of this formula, one from the Materials Project in space group P4_1."]}, "run_times": {"this_property": ["HSE06 single point with band energies (28 atoms, 24 k-points, bands at 5 k-points, spin-polarised): 2.3 min on 16 vCPUs (Intel Xeon).", "r²SCAN+U single point with independent-particle optics (28 atoms, 144 k-points, 72-point k-mesh for the optics, 228 bands, k·p interpolation between the k-points, spin-polarised): 1.9 min on 16 vCPUs (AMD EPYC).", "r²SCAN+U single point with independent-particle optics (28 atoms, 144 k-points, 1 k-point for the optics, 75 empty bands, spin-polarised): 2.1 min on 16 vCPUs (AMD EPYC).", "Together these used 99 vCPU-minutes."]}}